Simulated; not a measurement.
{"formula": "CaGa4", "space_group": "I4/mmm", "property": "plasma frequency and Fermi velocity", "method": {"name": "r²SCAN", "program": "The DFT code and BoltzTraP2 26.3.1", "known_error": "In our tests on 28 metals, its plasma frequencies missed the measured ones by 13% in the median and were mostly too high, most of all in the magnets Fe and FeSn, at 1.7 and 2.6 times the measured."}, "notes": ["The sums over the Fermi surface are at 300 K, without spin–orbit coupling. The plasma frequency is Drude's, unscreened. All electrons are taken to have one mean free path λ, which isn't calculated. Correlations that make electrons heavier are left out."], "caution": "Some of these results are doubtful; see the notes after them.", "structure": {"cell": {"a": 4.32, "c": 10.628}, "sites": [["Ca", "2a", 0, 0, 0], ["Ga", "4d", 0, 0.5, 0.25], ["Ga", "4e", 0, 0, 0.385]], "relaxed_in": "r²SCAN", "starting_structure": "a calculated one from the Materials Project"}, "values": {"plasma_frequency_eV": 4.99, "rms_fermi_velocity_1e5_m_per_s": 10.5, "resistivity_times_mean_free_path_1e-16_ohm_m2": 22.0, "lowest_plasma_frequency_eV": 2.94, "highest_plasma_frequency_eV": 5.75, "resistivity_times_mean_free_path_along_best_axis_1e-16_ohm_m2": 17.2, "resistivity_times_mean_free_path_along_worst_axis_1e-16_ohm_m2": 51.1}, "ground_state": {"method": "r²SCAN", "program": "dft", "energy_above_hull_meV_per_atom": 0, "magnetic_order": "none"}, "notes_on_the_results": {"notes": ["The plasma frequency is 5.75 eV in the ab plane and 2.94 along c, with a root mean square of 4.99.", "The resistivity times λ is 17.2 × 10⁻¹⁶ Ω m² in the ab plane and 51.1 along c, with a harmonic mean of 22.0.", "A check of the slopes at some points suggests that the interpolation makes the plasma frequency about 3% too low."]}, "run_times": {"this_property": ["r²SCAN single point with band energies, 7 runs (5 atoms, 512 k-points): from 10 s (bands at 89 k-points) to 21 s (bands at 320 k-points) on 4 vCPUs (AMD EPYC), summing to 93 s.", "r²SCAN single point with band energies, 6 runs (5 atoms, 512 k-points): from 7 s (bands at 444 k-points) to 28 s (bands at 3,211 k-points) on 16 vCPUs (AMD EPYC), summing to 2.1 min.", "BoltzTraP2, band interpolation and Boltzmann transport, 4 runs (5 atoms, 4 bands): from 10 s (89 irreducible k-points) to 24 s (1,224 irreducible k-points) on 4 vCPUs (AMD EPYC), summing to 64 s.", "BoltzTraP2, band interpolation and Boltzmann transport, 2 runs (5 atoms, 4 bands): 91 s (3,434 irreducible k-points) and 8.9 min (9,633 irreducible k-points) on 32 vCPUs (AMD EPYC).", "Together these used 6.3 vCPU-hours."]}}